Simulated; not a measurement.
{"film": "amorphous In–Ga–Zn oxide (In:Ga:Zn = 3:2:1)", "defect": "one H in an oxygen vacancy", "method": "Plane-wave PAW DFT in VASP 6.6.1, with the potentials In_d, Ga_d_GW, Zn, O and H, at 450 eV, in a periodic amorphous cell of about 72 metal atoms, made self-consistent at the one k-point (¼, ¼, ¼). Each run begins with a rough one in PBEsol, which in a charged cell gives a BRMIX warning, as it starts from neutral atoms. Every run is a single point at a structure that r²SCAN relaxed in our DFT code, in a cell that a learned potential had quenched. A defect's structure is a minimum from a search about one site. It needn't be the lowest there, nor its charge the stable one. The cell has one defect for about 100 O, and a uniform background cancels any charge. Its O are matched to the perfect film's by the least movement, which also names any vacant site, and a distance from the defect is from the nearest of that site and its H. r²SCAN and LAK are meta-GGAs, and HSE06 is a screened hybrid. A quadrupole coupling, as NMR sees it, is C_Q = eQV_zz/h, where V_zz is the largest principal value in size of the electric field gradient at the nucleus, with the atoms at rest and no spin. η is that tensor's asymmetry, from 0 to 1, and near 1 the sign of C_Q means little. Q is 2.85783 for ²H, −25.58 for ¹⁷O, 772 for ¹¹⁵In, 107 for ⁷¹Ga and 122 for ⁶⁷Zn, in mb (Pyykkö, Mol. Phys. 116, 1328, 2018), the last good to 8%. The cores are frozen, so their polarisation is left out. The atoms described are any H, any hydroxyl's O, the nearest metal to any H on metal and, where electrons are trapped, the nearby metal or pair of metals whose spheres gain most s electrons in r²SCAN. Beside an H, those must also match the metals that hold the electrons in our DFT code. If that leaves no O or no metal, the most changed one is added, which is that within 4 Å whose 1s level the defect moves most, up or down. In, Ga and Zn count as bonded to O within 2.65, 2.35 and 2.5 Å, and to H within 2.45, 2.2 and 2.25, and H to O within 1.3.", "film's_making": "The film is modelled by 8 cubic, periodic and stoichiometric cells of 174 atoms, with no surface and no hydrogen of their own. A learned potential cooled each from a melt, at 10 K/ps from 1,900 to 700 K, at no pressure. r²SCAN relaxed the cells to zero pressure, though a cube keeps a shear stress of about 1 GPa, and aged them: it put a vacancy (neutral, and +2) or a proton at each O, or a hydride beside each metal atom, relaxed, undid that and relaxed again, and kept any form that was over 0.04 eV lower with no O–O or metal–metal bond. A wider search can still find lower ones. A sputtered or ALD film isn't made so, and its structure may differ.", "known_errors": "Against PySCF's r²SCAN with all electrons in 11 small molecules, the gradients at In, Ga and Zn were on average 10 to 12% too small with the usual potentials, and 2 to 4% with semicore ones, which free the next s and p shells. With either they were about 4% too small at O, and 3% too large at H. In four cells of amorphous InGaZnO₄, semicore potentials raised In's by 10%, Ga's by 9% and Zn's by 4%. No value here is corrected for that. In five defects' cells with the usual potentials, a cutoff of 600 eV or four k-points moved an element's in r²SCAN by under 1% on average. No larger cell was tried, and no second code has repeated a film.", "lab_check": "Against seven measured couplings of Zn, Ga and O in crystalline oxides and hydroxides, r²SCAN's median miss was 20%, which misses our bar of 15%, LAK's 20% and HSE06's 18%. r²SCAN's were 20 to 26% too small at three Ga, 43% at the one Zn, and up to 17% too large at three O. With semicore potentials, which we tried afterwards, its median miss was 18%. We found none at In or H, or in a film.", "series": "Quadrupole couplings: single H atoms in oxygen vacancies in amorphous In–Ga–Zn oxide (In:Ga:Zn = 3:2:1)", "cell": {"name": "cell 8, site 85, from a later search", "atoms_with_no_defect": "In36 Ga24 Zn12 O102", "side_Å": 13.08, "film's_density_g/cm³": 6.15}, "charge": "−1", "hydrogen_is": "H on metal", "metals_about_the_vacant_site_in_the_perfect_film": "In4", "atoms_within_4_Å_of_the_defect_or_described_below,_by_their_numbers_in_this_cell,_xyz_in_Å": "the vacant site: 1.32 1.04 -2.23; H 173: 0.00 0.00 0.00; In 34: 1.86 2.54 -1.64; In 20: -0.63 -0.25 -1.57; In 1: 2.68 -0.34 -2.51; In 3: 0.95 1.73 -4.28; O 101: -1.02 1.64 -2.72; Zn 71: -2.17 0.52 1.13; O 97: -1.34 2.09 0.36; O 124: 0.85 -1.44 -2.55; O 152: 3.12 1.30 -4.19; O 148: -1.05 -2.54 -0.57; O 139: 0.87 -2.06 1.70; O 161: 2.74 -0.80 -0.32; O 94: 2.19 2.06 0.40; Ga 58: -0.82 -2.57 1.23; O 80: -1.60 -1.20 2.29; O 87: -3.01 -0.51 -0.24; O 156: 1.26 3.79 -3.66; In 32: 0.52 2.74 1.42; O 138: 0.67 -0.17 -5.05; O 76: 0.24 3.83 -1.00; Ga 44: 2.23 -2.34 0.50; O 99: 4.56 0.49 -1.87; Ga 51: -1.36 2.87 -1.32; O 154: 0.83 1.27 3.09; O 146: 3.75 3.48 -1.87; In 19: 0.11 -0.79 3.44; O 134: -2.16 -0.88 -2.79; Zn 64: 0.29 -3.25 -1.78; Zn 70: -2.90 -2.23 -1.06; In 28: 4.93 2.14 -3.12; O 111: 3.19 -1.87 -3.98; In 29: 3.75 0.74 0.78", "about_this_form": ["A wider search in r²SCAN has since found a lower form at this site and charge.", "In r²SCAN this form's highest filled level lies over the conduction edge or within 0.3 eV of it, so in a larger cell the band may take its electrons.", "Its H is bonded as at charge +1, and metals nearby trap the two further electrons. Except in Ga-rich films with no In, such forms nearly always lie over their site's form at +1 in HSE06, even with the Fermi level at the conduction edge."], "nuclei": [{"nucleus": "²H of atom 173", "is": "an H on metal", "neighbours_(and_how_many_O_each_metal_has)": "In at 1.71 Å (4 O); nearest O at 2.51 and 2.81 Å", "C_Q_MHz": {"r²SCAN": 0.062, "LAK": 0.065, "HSE06": 0.063}, "η": {"r²SCAN": 0.03, "LAK": 0.02, "HSE06": 0.04}}, {"nucleus": "¹⁷O of atom 97", "is": "the most changed O within 4 Å", "neighbours_(and_how_many_O_each_metal_has)": "Ga at 1.85 Å (4 O), Zn at 1.94 Å (4 O), In at 2.24 Å (5 O)", "from_the_defect_Å": 2.51, "in_the_perfect_film": "Ga at 1.92 Å (4 O), Zn at 1.97 Å (4 O), In at 2.17 Å (6 O)", "moved_from_there_Å": 0.97, "in_the_perfect_film_in_r²SCAN": {"C_Q_MHz": 3.99, "η": 0.63}, "C_Q_MHz": {"r²SCAN": 5.78, "LAK": 5.44, "HSE06": 5.96}, "η": {"r²SCAN": 0.57, "LAK": 0.58, "HSE06": 0.56}}, {"nucleus": "¹¹⁵In of atom 20", "is": "the nearest metal to an H on metal", "neighbours": "O at 2.06, 2.13, 2.25 and 2.54 Å; H at 1.71 Å; nearest metal Zn at 3.05 Å", "from_the_defect_Å": 1.71, "in_the_perfect_film": "O at 2.10, 2.15, 2.15, 2.17, 2.36 and 2.36 Å; nearest metal Ga at 3.00 Å", "moved_from_there_Å": 0.29, "in_the_perfect_film_in_r²SCAN": {"C_Q_MHz": 243, "η": 0.16}, "C_Q_MHz": {"r²SCAN": -525, "LAK": -519, "HSE06": -544}, "η": {"r²SCAN": 0.36, "LAK": 0.36, "HSE06": 0.35}}, {"nucleus": "¹¹⁵In of atom 34", "is": "a metal with a share of the trapped electrons", "neighbours": "O at 2.12, 2.12, 2.17 and 2.45 Å; nearest metal In at 2.90 Å", "from_the_defect_Å": 1.69, "in_the_perfect_film": "O at 2.05, 2.08, 2.10, 2.11 and 2.26 Å; nearest metal In at 3.12 Å", "moved_from_there_Å": 0.4, "s_electrons_gained_in_r²SCAN": 0.14, "in_the_perfect_film_in_r²SCAN": {"C_Q_MHz": -140, "η": 0.74}, "C_Q_MHz": {"r²SCAN": -139, "LAK": -160, "HSE06": -158}, "η": {"r²SCAN": 0.48, "LAK": 0.41, "HSE06": 0.44}}, {"nucleus": "¹¹⁵In of atom 1", "is": "a metal with a share of the trapped electrons", "neighbours": "O at 2.14, 2.15, 2.18, 2.24 and 2.39 Å; nearest metal In at 3.11 Å", "from_the_defect_Å": 1.97, "in_the_perfect_film": "O at 2.12, 2.14, 2.16, 2.17, 2.18 and 2.64 Å; nearest metal Ga at 3.15 Å", "moved_from_there_Å": 0.23, "s_electrons_gained_in_r²SCAN": 0.04, "in_the_perfect_film_in_r²SCAN": {"C_Q_MHz": 208, "η": 0.34}, "C_Q_MHz": {"r²SCAN": -175, "LAK": -168, "HSE06": -180}, "η": {"r²SCAN": 0.91, "LAK": 0.92, "HSE06": 0.88}}], "other_atoms_within_4_Å": {"columns": "the atom (and its neighbours), its distance from the defect in Å, C_Q in MHz in the perfect film in r²SCAN, the same here in r²SCAN, LAK and HSE06, and η here in r²SCAN", "rows": ["In 3 (5 O, was 6 O) 2.19 273 327 322 343 0.51", "O 101 (In3Ga) 2.46 -2.97 2.32 2.31 -2.37 0.97", "Zn 71 (4 O) 2.51 27.1 31.4 32.0 31.8 0.12", "O 124 (In3Zn) 2.55 2.83 3.52 3.27 3.68 0.68", "O 152 (In4) 2.68 3.08 2.87 2.55 3.02 0.25", "O 148 (InGaZn2) 2.81 -2.86 3.66 3.40 3.78 0.73", "O 139 (InGa2) 2.81 4.76 4.91 4.56 5.13 0.51", "O 161 (In2Ga) 2.87 5.22 5.82 5.47 6.02 0.26", "O 94 (In3) 2.95 6.18 5.88 5.41 6.18 0.50", "Ga 58 (4 O) 2.96 14.3 16.8 16.7 17.5 0.20", "O 80 (InGa2Zn) 3.04 -2.71 -2.87 -2.77 -2.92 0.71", "O 87 (GaZn2) 3.07 3.76 4.83 4.55 4.98 0.34", "O 156 (In3) 3.10 -5.15 5.25 -4.83 5.51 0.98", "In 32 (5 O, was 4 O) 3.13 -435 -354 -353 -375 0.38", "O 138 (In2Ga) 3.14 4.58 4.85 4.43 5.15 0.40", "O 76 (InGa2) 3.23 4.14 4.08 3.87 4.20 0.59", "Ga 44 (4 O) 3.27 10.5 11.7 11.8 12.2 0.81", "O 99 (In2Ga, was In3Ga) 3.31 -1.97 2.88 -2.61 3.09 0.95", "Ga 51 (4 O) 3.36 19.0 14.9 15.1 15.4 0.65", "O 154 (In3Zn) 3.44 2.54 2.38 2.26 2.52 0.34", "O 146 (In3Zn) 3.46 -1.11 -0.35 -0.41 -0.38 0.82", "In 19 (6 O) 3.53 199 156 154 162 0.99", "O 134 (In3Zn) 3.64 2.40 3.26 3.01 3.52 0.49", "Zn 64 (4 O) 3.71 -22.1 -21.7 -21.8 -22.8 0.98", "Zn 70 (5 O) 3.80 8.8 16.0 16.2 16.5 0.62", "In 28 (5 O) 3.88 282 239 236 255 0.68", "O 111 (In4) 3.88 2.90 3.04 2.75 3.31 0.55", "In 29 (5 O, was 6 O) 3.89 260 282 280 297 0.20"]}, "run_times": ["r²SCAN ground state, with core levels and field gradients, in VASP, 2 runs (174 atoms): 463 to 703 s each on 16 vCPUs (Intel Xeon).", "LAK ground state, with core levels and field gradients, in VASP (174 atoms): 768 s on 16 vCPUs (AMD EPYC).", "HSE06 ground state, with core levels and field gradients, in VASP (174 atoms): 3,155 s on 16 vCPUs (Intel Xeon)."]}